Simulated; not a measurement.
{"reaction": "NbF5(thf) → NbF5 + THF", "what": "Loss of thf from pentafluoro(tetrahydrofuran)niobium as a neutral molecule, in the gas", "ligands": {"thf": "tetrahydrofuran"}, "about": "Each species is calculated as one uncharged molecule in vacuum, in its lowest form found, whatever its form in a real solid, liquid or vapour. Molecules are chosen to fill series, and some have never been made.", "series": ["Loss of L from NbF5L as a neutral molecule, in the gas"], "method": {"program": "The DFT code, in Gaussian basis sets, with all electrons and scalar relativity (X2C).", "structures": "Shapes, conformers and spins were searched with the learned potential OrbMol-v2. The lowest few of each spin were then relaxed in PBE0-D3(BJ), which also gave the harmonic vibrations. That used x2c-TZVPPall on C and H, and the energies' basis on other atoms.", "energies": "Single points on those structures, each with a search for lower electronic states, in x2c-TZVPPall (quadruple zeta from K on) with added diffuse functions, and with no counterpoise correction. Open shells are unrestricted, and so is a singlet where that lowers it. Each species has the spin that is lowest in ωB97M-V, which is the main method. ωB97M(2) is a double hybrid.", "CCSD(T)": "On restricted Hartree–Fock orbitals, in x2c-TZVPPall, plus MP2's change on going to x2c-QZVPPall with added diffuse functions. Hf to Hg instead have cc-pwCVTZ-PP and cc-pwCVQZ-PP, with core potentials. The valence is correlated, with any shells just under it, and the rest is frozen. It isn't extrapolated to a complete basis.", "thermal_terms": "An ideal gas at 1 bar, of rigid rotors with PBE0-D3(BJ)'s unscaled harmonic vibrations. The entropy of modes under about 100 cm⁻¹ is damped by Grimme's formula. Only one conformer counts, so entropies and free energies of floppy molecules are rough. All the methods share these terms, and the spin–orbit shift.", "charges_and_bond_orders": "Intrinsic charges and spin populations come from the DFT code's own form of intrinsic atomic orbitals, and bond orders are Wiberg–Mayer indices in similar orbitals.", "spin_orbit_coupling": "Its shift is that of self-consistent two-component PBE0, in a triple-zeta basis with spin–orbit core potentials on heavy atoms. A light degenerate radical has its first-order lowering instead, and a free F, Cl or Br atom has its hydride's shift plus that lowering (an atom's from the DFT code's built-in PBE atom)."}, "check_against_measurements": "This reaction counts as unchecked, as the check had too few cases like it. On 25 measured binding enthalpies of neutral ligands (mostly CO on transition metals, and amines and ethers on group 13), ωB97M-V is off by a mean of 13 kJ/mol (12%), and misses the marks that were set beforehand.", "check_of_the_search": "Of 139 random reactions that were searched again, with 2.5 times the effort and other random starts, 0 of 263 species and 2 of 32 saddles came out over 4 kJ/mol lower. The largest fall in a barrier was 41 kJ/mol (13%). The reaction enthalpies moved by a mean of 0.1 kJ/mol (0.04%). That leaves out 1 whose repeat hadn't ended.", "products_less_reactants": {"enthalpy_at_298_K_kJ_per_mol": {"ωB97M-V": 112.8, "PBE0-D3(BJ)": 100.8, "r²SCAN-D4": 106.6, "ωB97M(2)": 114.9, "CCSD(T)": 119.7}, "agreement": "The 5 values agree on its sign. They span 19 kJ/mol, or 17% of ωB97M-V's.", "its_parts_kJ_per_mol": {"ωB97M-V electronic energy": 120.0, "spin–orbit shift": -0.1, "PBE0-D3(BJ) zero-point energy": -6.4, "heating to 298 K": -0.7}, "PBE0-D3(BJ)_entropy_at_298_K_J_per_mol_K": 164, "ωB97M-V_Gibbs_energy_at_1_bar_kJ_per_mol": {"298 K": 64, "500 K": 30, "700 K": -3}, "D3(BJ)_dispersion's_part_of_PBE0's_value_kJ_per_mol": 15.4}, "the_broken_bond_in_PBE0-D3(BJ)": {"ligand": "thf", "distances_Å": {"Nb–O": 2.213}, "bond_order": 0.31, "relaxed_force_constant_N_per_m": 113, "ligand's_intrinsic_charge_e": 0.2, "ligand's_Bader_charge_e": 0.12, "electronic_energy_to_part_the_unrelaxed_fragments_kJ_per_mol": 152, "their_relaxation_afterwards_kJ_per_mol": {"the rest": -39, "the ligand": -4}}, "ceilings_on_the_rate": {"method": "A rough ceiling, as no path was searched: the equilibrium constant, times the rate at which the two products would rejoin if every collision of hard spheres 5 Å across did so, and at most kT/h. A barrier to rejoining, a change of spin or the need to line up makes the real rate lower, perhaps by powers of ten. It's the forward rate alone, in the high-pressure limit, so a small molecule at a reactor's pressure can be far slower, and a surface far faster. The rates aren't checked against measurements, and an error of 10 kJ/mol changes one 8-fold at 300 °C. The methods share their entropies, whose error can be tenfold too, and isn't in the spread.", "200 °C": {"log10_of_the_rate_per_s": {"ωB97M-V": 5.9, "PBE0-D3(BJ)": 7.3, "r²SCAN-D4": 6.6, "ωB97M(2)": 5.7, "CCSD(T)": 5.2}, "spread_across_methods_in_powers_of_ten": 2.1, "in_ωB97M-V": {"set_by": "the products' parting", "ΔH_kJ_per_mol": 110, "log10_of_the_prefactor_of_exp(−ΔH/RT)_per_s": 18.1}}, "300 °C": {"log10_of_the_rate_per_s": {"ωB97M-V": 8.1, "PBE0-D3(BJ)": 9.2, "r²SCAN-D4": 8.7, "ωB97M(2)": 7.9, "CCSD(T)": 7.5}, "spread_across_methods_in_powers_of_ten": 1.7, "in_ωB97M-V": {"set_by": "the products' parting", "ΔH_kJ_per_mol": 108, "log10_of_the_prefactor_of_exp(−ΔH/RT)_per_s": 18.0}}, "400 °C": {"log10_of_the_rate_per_s": {"ωB97M-V": 9.6, "PBE0-D3(BJ)": 10.5, "r²SCAN-D4": 10.1, "ωB97M(2)": 9.4, "CCSD(T)": 9.0}, "spread_across_methods_in_powers_of_ten": 1.5, "in_ωB97M-V": {"set_by": "the products' parting", "ΔH_kJ_per_mol": 107, "log10_of_the_prefactor_of_exp(−ΔH/RT)_per_s": 17.8}}}, "species": [{"species": "NbF5(thf)", "name": "pentafluoro(tetrahydrofuran)niobium", "formula": "C4H8F5NbO", "spin": "singlet", "starts_relaxed": {"by the learned potential": 40, "by DFT, until clearly higher": 2}, "in_PBE0-D3(BJ)": {"bonds_to_the_centre": [{"ligand": "F", "count": 1, "distances_Å": {"Nb–F": 1.837}, "bond_order": 0.86, "relaxed_force_constant_N_per_m": 467, "ligand's_intrinsic_charge_e": -0.43}, {"ligand": "F", "count": 4, "distances_Å": {"Nb–F": 1.873}, "bond_order": 0.78, "relaxed_force_constant_N_per_m": 387, "ligand's_intrinsic_charge_e": -0.48}, {"ligand": "thf", "count": 1, "distances_Å": {"Nb–O": 2.213}, "bond_order": 0.31, "relaxed_force_constant_N_per_m": 113, "ligand's_intrinsic_charge_e": 0.2}], "angles_degrees": {"F–Nb–F": [88, 89, 98, 99, 162, 165], "F–Nb–O": [81, 82, 180]}, "centre's_charge_e": {"intrinsic": 2.16, "Bader": 3.15}, "dipole_moment_D": 6.08, "highest_filled_level_eV": -8.98, "orbital_gap_eV": 6.59, "zero_point_energy_kJ_per_mol": 343.6, "entropy_at_298_K_J_per_mol_K": 477, "strongest_harmonic_infrared_bands_[cm⁻¹,km/mol]": [[232, 125], [674, 623], [715, 274], [921, 112], [1075, 88]], "atoms_Å": "Nb 0.000 0.000 0.000; F 0.855 -1.620 0.124; F -1.759 -0.645 -0.015; F -0.065 0.156 -1.864; F 1.525 1.088 -0.021; F -0.208 0.360 1.825; C -2.689 3.592 0.023; C -1.456 4.199 -0.636; C -0.711 2.974 -1.120; O -1.032 1.952 -0.148; C -2.121 2.368 0.707; H -3.421 3.300 -0.733; H -3.175 4.263 0.729; H -1.694 4.878 -1.452; H -0.859 4.742 0.100; H -1.060 2.627 -2.094; H 0.371 3.080 -1.140; H -2.813 1.532 0.789; H -1.704 2.592 1.690"}}, {"species": "NbF5", "name": "niobium pentafluoride", "formula": "F5Nb", "spin": "singlet", "starts_relaxed": {"by the learned potential": 16, "by DFT, until clearly higher": 3}, "in_PBE0-D3(BJ)": {"bonds_to_the_centre": [{"ligand": "F", "count": 2, "distances_Å": {"Nb–F": 1.863}, "bond_order": 0.81, "relaxed_force_constant_N_per_m": 434, "ligand's_intrinsic_charge_e": -0.47}, {"ligand": "F", "count": 3, "distances_Å": {"Nb–F": 1.83}, "bond_order": 0.88, "relaxed_force_constant_N_per_m": 471, "ligand's_intrinsic_charge_e": -0.42}], "angles_degrees": {"F–Nb–F": [90, 120, 180]}, "centre's_charge_e": {"intrinsic": 2.21, "Bader": 3.12}, "dipole_moment_D": 0.01, "highest_filled_level_eV": -12.27, "orbital_gap_eV": 8.92, "zero_point_energy_kJ_per_mol": 29.9, "entropy_at_298_K_J_per_mol_K": 344, "strongest_harmonic_infrared_bands_[cm⁻¹,km/mol]": [[220, 48], [253, 23], [704, 383], [741, 467]], "atoms_Å": "Nb 0.000 0.000 0.000; F -0.650 0.677 1.609; F 0.649 -0.676 -1.610; F -0.356 -1.701 0.572; F 1.631 0.759 0.338; F -1.276 0.943 -0.912"}}, {"species": "THF", "name": "tetrahydrofuran", "formula": "C4H8O", "smiles": "C1CCOC1", "spin": "singlet"}], "run_times": ["search over shapes, conformers and spins, with the learned potential OrbMol-v2, 3 runs (6 to 19 atoms): 14 to 201 s each on 4 vCPUs (AMD EPYC).", "PBE0-D3(BJ) relaxations and vibrations, in the DFT code (19 atoms): 490 s on 8 vCPUs (AMD EPYC).", "single points in four functionals, with PBE0's charges and bond orders, in the DFT code (19 atoms): 220 s on 8 vCPUs (AMD EPYC).", "PBE0-D3(BJ) relaxations and vibrations, in the DFT code, 2 runs (6 to 13 atoms): 22 to 213 s each on 4 vCPUs (AMD EPYC).", "single points in four functionals, with PBE0's charges and bond orders, in the DFT code, 2 runs (6 to 13 atoms): 39 to 46 s each on 4 vCPUs (AMD EPYC).", "PBE0 single points without and with spin–orbit coupling, in the DFT code (19 atoms): 27 s on 8 vCPUs (AMD EPYC).", "CCSD(T) in a triple-zeta basis, and MP2 in a quadruple-zeta one, in the DFT code (19 atoms): 27 s on one H200.", "PBE0 single points without and with spin–orbit coupling, in the DFT code, 2 runs (6 to 13 atoms): 5 to 7 s each on 4 vCPUs (AMD EPYC).", "CCSD(T) in a triple-zeta basis, and MP2 in a quadruple-zeta one, in the DFT code (6 atoms): 43 s on 8 vCPUs (AMD EPYC).", "CCSD(T) in a triple-zeta basis, and MP2 in a quadruple-zeta one, in the DFT code (13 atoms): 18 s on 16 vCPUs (AMD EPYC).", "PBE0-D3(BJ) single points of the two unrelaxed fragments, in the DFT code (6 atoms): 10 s on 8 vCPUs (AMD EPYC)."]}